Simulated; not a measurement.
{"formula": "AgSO3F", "space_group": "P2_1", "property": "quasiparticle band gap", "method": {"name": "G₀W₀ from r²SCAN with the DFT code's correction for the incomplete basis, without phonons or spin–orbit coupling, but for the values that name the coupling", "program": "The DFT code, with the basis correction from", "known_error": "In our tests on 29 compounds of Ag, G₀W₀ from r²SCAN with the basis correction and the self-energy's diagonal alone missed 16 measured band gaps by 0.2 eV on average (by 7% in the median) and by 0.4 at worst, and was too wide in 4 and too narrow in 12. It lay from 0.27 eV below to 0.70 eV above the 13 measured optical gaps, which excitons can lower, and differed from them by 9% in the median. Spin–orbit coupling was included in those tests."}, "notes": ["For the gap with spin–orbit coupling, each band edge is moved as the coupling moves it in r²SCAN.", "Excitons absorb light below this gap: by some tens of meV in a covalent semiconductor, by up to several tenths of an eV in an oxide, and by 1 to 4 eV where molecular ions or separate groups, such as NO₂⁻ or VO₄³⁻, hold them.", "Coordinates of k are in the reciprocal axes of the conventional cell."], "structure": {"cell": {"a": 5.402, "b": 8.205, "c": 7.57, "beta": 94.94}, "sites": [["Ag", "2a", 0.2074, 0, 0.1942], ["Ag", "2a", 0.2076, 0.5253, 0.2227], ["S", "2a", 0.2742, 0.2844, 0.6511], ["S", "2a", 0.3231, 0.7619, 0.8228], ["O", "2a", 0.0593, 0.2676, 0.7523], ["O", "2a", 0.2156, 0.6151, 0.8896], ["O", "2a", 0.2201, 0.9144, 0.8791], ["O", "2a", 0.2632, 0.4164, 0.5261], ["O", "2a", 0.4067, 0.2599, 0.1705], ["O", "2a", 0.488, 0.7646, 0.2457], ["F", "2a", 0.2396, 0.7582, 0.6177], ["F", "2a", 0.2587, 0.1233, 0.5315]], "relaxed_in": "r²SCAN", "starting_structure": "a calculated one from the Materials Project"}, "values": {"band_gap_eV": 6.18, "gap_type": "indirect", "valence_top_at": "zone-boundary point k = (0.5, 0, 0)", "conduction_bottom_at": "Γ", "least_direct_gap_eV": 6.37, "least_direct_gap_at": "Γ", "numerical_error_eV": 0.34, "quasiparticle_weight_at_valence_top": 0.81, "quasiparticle_weight_at_conduction_bottom": 0.86, "gap_between_the_same_states_in_r²SCAN_eV": 2.95, "gap_between_the_same_states_with_bare_exchange_eV": 13.4, "band_gap_with_spin_orbit_eV": 6.13, "least_direct_gap_with_spin_orbit_eV": 6.32}, "ground_state": {"method": "r²SCAN", "program": "dft", "energy_above_hull_meV_per_atom": 0, "band_gap_eV": 2.94, "magnetic_order": "none"}, "notes_on_the_results": {"notes": ["On 16 k-points, with the screening and the empty bands cut off at 100 eV, G₀W₀'s gap is an unconverged 5.34 eV between the final edge states. Extrapolating the mesh, from 8 and 16 points, changes that by −0.02 eV. The DFT code's own correction for the incomplete basis, taken from two further runs on that finer mesh, one without it and one with it and with the program's own choice of bands and screening cutoff, changes it by +0.85 eV. The numerical error is about ±0.34 eV, mostly from the basis. The basis's share of that error isn't measured for this crystal, but is taken as 40% of the correction, and at least 0.25 eV.", "G₀W₀ more than doubles r²SCAN's gap, so it depends more than usual on that start. In our tests on 14 such crystals (with an extrapolated basis), a start from HSE06 gave 0.1 to 1.3 eV more, with a median of 0.45.", "The compact d levels of Ag converge very slowly with the basis in GW, so where they form a band edge, the gap rests on the DFT code's correction for that basis, and may be off by a few tenths of an eV.", "As is usual, this G₀W₀ takes only the self-energy's diagonal, and linearises the quasiparticle equation. The weights Z are from the runs without the basis correction.", "The DFT code gives the quasiparticle levels and their correction for the basis, and our own scripts extrapolate them in k-points and interpolate them onto a denser mesh of k-points."]}, "run_times": {"this_property": ["G₀W₀@r²SCAN quasiparticle energies with their ground state (24 atoms, 8 k-points, 859 bands, 100 eV screening cutoff): 1.8 min on 4 vCPUs (Intel Xeon).", "G₀W₀@r²SCAN quasiparticle energies with their ground state (24 atoms, 16 k-points, 859 bands, 100 eV screening cutoff): 72 s on 16 vCPUs (Intel Xeon).", "r²SCAN single point with band energies, 2 runs (24 atoms, 36 k-points): 24 s (bands at 1 k-point) and 26 s (bands at 4 k-points) on 4 vCPUs (Intel Xeon).", "G₀W₀@r²SCAN quasiparticle energies without the basis correction, with their ground state (24 atoms, 16 k-points, 859 bands, 100 eV screening cutoff): 6.7 min on 4 vCPUs (Intel Xeon).", "G₀W₀@r²SCAN quasiparticle energies with the basis correction, with their ground state (24 atoms, 16 k-points, 541 bands, 101 eV screening cutoff): 6.9 min on 4 vCPUs (Intel Xeon).", "r²SCAN+SOC single point with band energies (24 atoms, 36 k-points, with a search for the band edges over many further k-points): 58 s on 16 vCPUs (Intel Xeon).", "Together these used 1.7 vCPU-hours."]}}